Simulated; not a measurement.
{"property": "hyperfine couplings of a paramagnetic defect, as ESR and ENDOR would see them", "host": "polar orthorhombic HfO₂", "formula": "HfO2", "defect": "a vacancy of O next to a vacancy of O", "symbol": "v_O–v_O", "charge": -1, "spin_S": "1/2", "lies_on": "site 2 of O's 2 kinds (4 Hf at a mean 2.18 Å in the crystal) and site 2 of O's 2 kinds (4 Hf at a mean 2.18 Å in the crystal)", "method": "Every coupling is calculated by DFT, and not measured, in the plane-wave PAW program VASP 6.6.1 (a patched build), with the tensors as in Szász, Hornos, Marsman and Gali (Phys. Rev. B 88, 075202). Each is under its method's name: the screened hybrid HSE06; DD-PBE0, an unscreened hybrid with a share of 1/ε∞ = 0.212 of exact exchange (with ε∞ from r²SCAN in our DFT code); the meta-GGA r²SCAN; or the GGA PBEsol. With less exact exchange a trapped carrier tends to spread further. The cell has 144 sites, on r²SCAN's lattice from our DFT code, with the Γ point alone, a cutoff of 400 eV and the PAW files Hf_sv and O. The starting structure and the spin came from an earlier search over sites, shapes and spins, in r²SCAN and HSE06 in our DFT code. HSE06 relaxed it at that spin, aiming at forces under 0.05 eV/Å. Each method was then made self-consistent at that one structure and spin, from HSE06's orbitals. The contact term includes VASP's perturbative term for the core's polarisation at O, which VASP finds with a GGA's potential in every method. It leaves out the frozen core's polarisation at Hf. No quadrupole coupling is given for Hf, as the field gradient there depends too much on the PAW file or on spin–orbit coupling. The calculation is scalar-relativistic, with no spin–orbit coupling, and so has no g shift and no orbital term. It has no vibrations either. Nuclear spins, moments and abundances are from EasySpin's table, after Stone (IAEA INDC(NDS)-0658 and 0650).", "lab_check": "Couplings of a host's own d metal, or of a guest like it, with spin in its d shell are hardly checked, and may be as poor as those of other transition metals. For transition-metal guests' own nuclei, the method missed its check against 28 measured couplings: HSE06's median error in a coupling's size was 39%, with 8 within 30%. DD-PBE0's was 39%, r²SCAN's 51% and PBEsol's 48%. Even the 16 d³ and d⁵ ions of V to Fe, which have little orbital moment, were all too small in size in HSE06, by 30 to 57%. The 5 d⁷ and d⁸ ions of Co, Ni and Cu, whose orbital term is left out, were all too large, by 15 to 216%. For nuclei other than transition-metal guests' own, the method passed its check against 73 measured couplings of 45 centres: HSE06's median error in a coupling's size was 7%, with 65 within 30%. DD-PBE0's was 7%, r²SCAN's 10% and PBEsol's 19%. HSE06's median error in 16 measured quadrupole couplings' sizes was 8%, and 58 of 71 centres had the point group of their source's model. Signs weren't checked, and many of the measured values were read from abstracts or from others' tables. Another 8 measured centres have no finished calculation.", "known_error": "In tests in HSE06 on a few centres, the largest coupling of the atom with the most spin changed by up to 7% in a cell twice as large (5 centres, in SiC, AlN, Si₃N₄ and HfO₂), by up to 3% with a higher cutoff and finer grids (9 centres), and by under 1% when relaxed further (10). In the first two of those tests, weaker couplings changed by up to 11% and 6%. All of those were at the Γ point. For five more centres in smaller cells of InGaZnO₄, In₂O₃ and ZnO, three of them at a mean-value point, the higher cutoff and finer grids changed none by over 4%. In narrower gaps the spin reaches further, and the errors are larger: for Se⁺ in Si, in PBEsol, 512 sites on a mesh changed the nearest Si's coupling by about 20%, and a weaker one by over a factor of two. Each PAW file was tested on a few small radicals or free ions, against all-electron X2C in PySCF in the same functional, with the coupling's operator by our own code. Each isotope below has VASP's error in a for the worst test with s-like spin, and for the worst with pure p or d spin, whose a comes from polarisation alone, where there was such a test. Those errors are percentages of the all-electron HSE06 value, and a positive one lies on the side away from zero. With p or d spin, much of r²SCAN's and PBEsol's difference from HSE06 in a is this error in the core's treatment, so b and the atoms' spins compare the functionals more fairly. The field gradients weren't tested in that way. Quadrupole couplings of B, Zn, Ga, Ge and In may be somewhat off. Searching 61 defects again, with three times the random moves, found a lower state at 7 of their 183 stable charges (4%).", "definitions": "Couplings are for H = S·A·I, with the state's whole spin S, and include the sign of the isotope's magnetic moment. The isotropic part a is the contact term. The axial part b is half of the dipolar principal value of largest size, so an axial tensor has a + 2b along its axis and a − b across it. At g = 2, 28.0 MHz splits a line by 1 mT. Vzz is the electric field gradient's principal value of largest size, and η is |Vxx − Vyy|/|Vzz|. In the methods other than HSE06, b and Vzz are from the principal values whose axes lie nearest to HSE06's. An atom's spin is the net spin, in electrons, of all the space that is nearer to it than to any other atom, so a vacancy's is shared among its neighbours. The parts by angular momentum are those within its PAW sphere, which misses much of a diffuse orbital and can take in some of a neighbour's. Places are in Å from the defect's middle. They and the axes are in the Cartesian frame of the primitive cell below. A small v is a vacancy.", "notes": ["In the search this charge was never the lowest, at any Fermi level in the gap, so it would be seen only out of equilibrium, as after light or irradiation.", "Spin lies in the d shell of Hf. Except in high-spin d⁵ and octahedral d³, the missing orbital term can change its couplings by up to a factor of three, or even their sign.", "In the search for starts this host's cell held electrons even around isovalent Zr, so a weakly held electron may be partly the host's own."], "structure_in_HSE06": {"in_words": "A 4-fold site of O is empty. A 4-fold site of O is empty. The two empty sites are 2.65 Å apart.", "atoms_as_element_x_y_z_spin": ["Hf -0.08 -1.08 -1.16 0.27", "Hf -2.65 1.14 -1.23 0.04", "Hf 0.26 1.14 1.19 0.11", "Hf -2.38 -1.15 1.22 0.04", "Hf 2.47 1.15 -1.21 0.09", "Hf 2.91 -1.18 1.25 0.12", "O -1.15 0.20 2.44 -0.01", "O 1.48 -0.19 2.45 0.01", "O -0.58 -2.09 0.61 0.01", "O -1.13 0.22 -2.47 0.03", "O 1.49 -0.19 -2.48 0.03", "O 2.00 2.14 0.57 0.01", "O 3.93 0.19 -0.01 0.02", "O -3.94 -0.18 0.01 0.01", "O -3.20 2.13 0.59 0.00", "O -0.63 2.85 0.52 0.02", "O 2.01 -2.87 0.56 0.03"]}, "spin_on_all_atoms_by_element": {"HSE06": {"Hf": 0.72, "O": 0.28}, "DD-PBE0": {"Hf": 0.72, "O": 0.28}, "r²SCAN": {"Hf": 0.71, "O": 0.28}, "PBEsol": {"Hf": 0.71, "O": 0.29}}, "isotopes": {"¹⁷⁷Hf": {"I": "7/2", "γ/2π_MHz/T": 1.728, "Q_barn": 3.37, "natural_abundance_percent": 18.6, "tests_on_radicals": {"with pure d spin": "none", "with s-like spin": {"all_electron_a_in_HSE06_MHz": 511, "VASP's_error_percent": {"HSE06": 10, "r²SCAN": 10, "PBEsol": 12}}, "VASP's_error_in_b_in_HSE06_percent": -7}}, "¹⁷O": {"I": "5/2", "γ/2π_MHz/T": -5.774, "Q_barn": -0.0256, "natural_abundance_percent": 0.038, "tests_on_radicals": {"with s-like spin": {"all_electron_a_in_HSE06_MHz": -275, "VASP's_error_percent": {"HSE06": 3, "r²SCAN": 15, "PBEsol": 6}}, "with pure p spin": {"all_electron_a_in_HSE06_MHz": -58.8, "VASP's_error_percent": {"HSE06": 5, "r²SCAN": 69, "PBEsol": 19}}, "VASP's_error_in_b_in_HSE06_percent": 2}}}, "about_the_shells": "No symmetry was imposed on the runs. The approximate point group has those of the crystal's operations that keep the nearby atoms within 0.07 Å (0.2 Å in a flexible network, if its bonds match), and the main spins and their couplings within 15%, in HSE06 or on a mesh if one was run. Spins and tensors are averaged over it, since the supercell and its k-point often have less symmetry than the defect. Where they split like nuclei by more than that, the group found is too low. A shell is the nuclei of one element that lie about as far from the defect's middle and whose principal values match within about 5% of the largest, by symmetry or by chance. Its values are their mean, and its place, neighbours and axis are those of one of them. Only the defect's own atoms, those with the most spin and the most strongly coupled are given, and none that lies nearly as close to the defect's image in the next cell. The values are for one frozen structure, whose spin can be gathered on fewer atoms than ESR finds. A real centre that hops or tunnels between like distortions shows their average, and one on another of the host's sites may differ.", "approximate_point_group": "C1", "shells": [{"nucleus": "¹⁷⁷Hf", "count": 1, "place_Å": "0.26 1.14 1.19", "from_the_nearest_atom_with_the_most_spin_Å": 3.26, "neighbours": "5 O at 2.04 to 2.26 Å", "spin_on_each_atom": {"HSE06": 0.105, "DD-PBE0": 0.106, "r²SCAN": 0.099, "PBEsol": 0.117}, "spin_in_its_sphere_in_HSE06": {"s": 0.002, "p": 0.003, "d": 0.044}, "isotropic_a_MHz": {"HSE06": 81.7, "DD-PBE0": 81.3, "r²SCAN": 71.7, "PBEsol": 74.2}, "axial_b_MHz": {"HSE06": 6.12, "DD-PBE0": 6.21, "r²SCAN": 5.94, "PBEsol": 5.91}, "principal_values_in_HSE06_MHz": [94.0, 76.6, 74.6], "axis_of_b_in_HSE06": "0.26 0.10 0.96"}, {"nucleus": "¹⁷⁷Hf", "count": 1, "place_Å": "2.91 -1.18 1.25", "from_the_nearest_atom_with_the_most_spin_Å": 3.84, "neighbours": "6 O at 2.04 to 2.23 Å", "spin_on_each_atom": {"HSE06": 0.122, "DD-PBE0": 0.118, "r²SCAN": 0.124, "PBEsol": 0.091}, "spin_in_its_sphere_in_HSE06": {"s": 0.002, "p": 0.003, "d": 0.066}, "isotropic_a_MHz": {"HSE06": 66.0, "DD-PBE0": 63.5, "r²SCAN": 69.1, "PBEsol": 44.8}, "axial_b_MHz": {"HSE06": 5.5, "DD-PBE0": 5.48, "r²SCAN": 5.36, "PBEsol": 4.62}, "principal_values_in_HSE06_MHz": [77.0, 61.9, 59.0], "axis_of_b_in_HSE06": "0.58 -0.34 0.74"}, {"nucleus": "¹⁷⁷Hf", "count": 1, "role": "the one with the most spin in HSE06", "place_Å": "-0.08 -1.08 -1.16", "neighbours": "5 O at 2.10 to 2.23 Å", "spin_on_each_atom": {"HSE06": 0.274, "DD-PBE0": 0.269, "r²SCAN": 0.259, "PBEsol": 0.235}, "spin_in_its_sphere_in_HSE06": {"s": 0.001, "p": 0.004, "d": 0.182}, "isotropic_a_MHz": {"HSE06": -20.8, "DD-PBE0": -19.4, "r²SCAN": -19.6}, "axial_b_MHz": {"HSE06": -6.32, "DD-PBE0": -6.36, "r²SCAN": -5.29, "PBEsol": -5.74}, "principal_values_in_HSE06_MHz": [-33.5, -19.2, -9.82], "axis_of_b_in_HSE06": "-0.05 -0.16 0.99"}, {"nucleus": "¹⁷⁷Hf", "count": 1, "place_Å": "-2.38 -1.15 1.22", "from_the_nearest_atom_with_the_most_spin_Å": 3.32, "neighbours": "6 O at 2.03 to 2.20 Å", "spin_on_each_atom": {"HSE06": 0.041, "DD-PBE0": 0.041, "r²SCAN": 0.042, "PBEsol": 0.036}, "spin_in_its_sphere_in_HSE06": {"s": 0.001, "p": 0.001, "d": 0.027}, "isotropic_a_MHz": {"HSE06": 17.6, "DD-PBE0": 17.2, "r²SCAN": 17.8, "PBEsol": 9.49}, "axial_b_MHz": {"HSE06": 1.99, "DD-PBE0": 2.0, "r²SCAN": 1.98, "PBEsol": 1.74}, "principal_values_in_HSE06_MHz": [21.6, 17.6, 13.7]}, {"nucleus": "¹⁷⁷Hf", "count": 1, "place_Å": "2.47 1.15 -1.21", "from_the_nearest_atom_with_the_most_spin_Å": 3.39, "neighbours": "6 O at 2.09 to 2.33 Å", "spin_on_each_atom": {"HSE06": 0.085, "DD-PBE0": 0.087, "r²SCAN": 0.088, "PBEsol": 0.096}, "spin_in_its_sphere_in_HSE06": {"p": 0.001, "d": 0.059}, "isotropic_a_MHz": {"HSE06": -16.9, "DD-PBE0": -16.0, "r²SCAN": -20.7, "PBEsol": -9.9}, "axial_b_MHz": {"HSE06": -1.65, "DD-PBE0": -1.72, "r²SCAN": -1.51, "PBEsol": -1.98}, "principal_values_in_HSE06_MHz": [-20.2, -15.9, -14.6], "axis_of_b_in_HSE06": "0.05 0.44 0.90"}, {"nucleus": "¹⁷O", "count": 1, "place_Å": "0.84 2.26 -2.09", "from_the_nearest_atom_with_the_most_spin_Å": 3.59, "neighbours": "3 Hf at 2.02 to 2.16 Å", "spin_on_each_atom": {"HSE06": 0.042, "DD-PBE0": 0.042, "r²SCAN": 0.042, "PBEsol": 0.041}, "spin_in_its_sphere_in_HSE06": {"s": 0.001, "p": 0.013}, "isotropic_a_MHz": {"HSE06": -12.3, "DD-PBE0": -12.2, "r²SCAN": -14.1, "PBEsol": -10.3}, "core's_part_of_a_in_HSE06_MHz": 2.09, "axial_b_MHz": {"HSE06": -2.97, "DD-PBE0": -2.99, "r²SCAN": -3.13, "PBEsol": -2.81}, "principal_values_in_HSE06_MHz": [-18.3, -9.39, -9.31], "axis_of_b_in_HSE06": "-0.49 -0.58 0.65", "quadrupole_coupling_eQVzz/h_MHz": {"HSE06": 1.92, "DD-PBE0": 1.87, "r²SCAN": 1.76, "PBEsol": 1.57}, "η_in_HSE06": 0.46}, {"nucleus": "¹⁷⁷Hf", "count": 1, "place_Å": "-2.65 1.14 -1.23", "from_the_nearest_atom_with_the_most_spin_Å": 3.4, "neighbours": "6 O at 2.06 to 2.22 Å", "spin_on_each_atom": {"HSE06": 0.043, "DD-PBE0": 0.044, "r²SCAN": 0.046, "PBEsol": 0.053}, "spin_in_its_sphere_in_HSE06": {"p": 0.001, "d": 0.029}, "isotropic_a_MHz": {"HSE06": -15.4, "DD-PBE0": -14.4, "r²SCAN": -18.2, "PBEsol": -7.48}, "axial_b_MHz": {"HSE06": 1.47, "DD-PBE0": 1.48, "r²SCAN": 1.43, "PBEsol": 1.4}, "principal_values_in_HSE06_MHz": [-18.0, -15.8, -12.5], "axis_of_b_in_HSE06": "0.22 0.96 -0.18"}, {"nucleus": "¹⁷⁷Hf", "count": 1, "place_Å": "0.27 1.19 -3.78", "from_the_nearest_atom_with_the_most_spin_Å": 3.48, "neighbours": "7 O at 2.03 to 2.26 Å", "spin_on_each_atom": {"HSE06": 0.01, "DD-PBE0": 0.011, "r²SCAN": 0.012, "PBEsol": 0.015}, "spin_in_its_sphere_in_HSE06": {"d": 0.009}, "isotropic_a_MHz": {"HSE06": 12.1, "DD-PBE0": 12.3, "r²SCAN": 10.7, "PBEsol": 13.3}, "axial_b_MHz": {"HSE06": -0.41, "DD-PBE0": -0.42, "r²SCAN": -0.41, "PBEsol": -0.49}, "principal_values_in_HSE06_MHz": [12.9, 12.1, 11.3]}], "agreement_between_methods": {"about": "Each is against HSE06. The overlap is 1 − Σ|s − s′|/Σ(|s| + |s′|) over all atoms, and is 1 where their spins are the same. The counts and the mean are over the shells above that have a principal value of 5 MHz or more in HSE06, and the mean is of the changes' sizes, in the principal value whose axis lies nearest to that of HSE06's largest. DD-PBE0 has nearly HSE06's share of exact exchange in this host, so their agreement is little test.", "DD-PBE0": {"overlap_of_the_atoms'_spins": 0.99, "shells_with_the_same_sign_of_a": "8 of 8", "same_strongest_shell": true, "mean_change_in_the_largest_principal_value_percent": 3}, "r²SCAN": {"overlap_of_the_atoms'_spins": 0.97, "shells_with_the_same_sign_of_a": "8 of 8", "same_strongest_shell": true, "mean_change_in_the_largest_principal_value_percent": 10}, "PBEsol": {"overlap_of_the_atoms'_spins": 0.91, "shells_with_the_same_sign_of_a": "8 of 8", "same_strongest_shell": true, "mean_change_in_the_largest_principal_value_percent": 27}}, "host_crystal": {"space_group": "Pca2_1", "primitive_cell_Å": ["0.0000 5.0301 0.0000", "0.0000 0.0000 5.0588", "5.2461 0.0000 0.0000"], "supercell_matrix": [[-2, 1, -1], [1, -2, -1], [-1, -2, 1]], "nearest_image_Å": 12.4}, "run_times": ["a rough start in PBEsol or PBEsol+U, an HSE06 relaxation, and the couplings in HSE06 and then in the three other methods, in VASP (142 atoms): 7,802 s on 16 vCPUs (AMD EPYC)."]}